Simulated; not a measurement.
{"formula": "BaCrF4", "space_group": "C2/m", "property": "magnetic ground state among collinear orders", "method": {"name": "r²SCAN+U (U = 1 eV on Cr)", "program": "dft", "known_error": "On oxides and halides with a U in our tests, it told rightly whether a magnet has a net moment or is an antiferromagnet in 158 of 184, missed measured ordered moments by 0.3 μB on average, and gave an order to 10 of 11 that really have none. Its competing phases and elements may have used any of our builds. Put on one zero, their energies agreed within 0.13 meV per atom in nine of ten, but about one magnetic run in fifty ended in another state."}, "notes": ["The moments are spins alone, and a site's is that within a sphere whose radius is about 0.4 of its atom's shortest bond.", "In our tests on five chlorides and bromides, the gap in r²SCAN with a U was up to 1.5 eV too narrow. We have tested no fluoride, whose gap may be several eV too narrow."], "caution": "Some of these results are doubtful; see the notes after them.", "structure": {"cell": {"a": 6.344, "b": 6.127, "c": 5.572, "beta": 103.03}, "sites": [["Ba", "2a", 0, 0, 0], ["Cr", "2d", 0, 0.5, 0.5], ["F", "8j", 0.158, 0.2813, 0.7278]], "relaxed_in": "r²SCAN+U (U = 1 eV on Cr)", "starting_structure": "a calculated one from the Alexandria database"}, "values": {"magnetic_order": "ferromagnetic", "kind_of_order_is_decided_in_this_method": false, "net_moment_μB_per_formula_unit": 4.0, "magnetisation_T": 0.44, "site_moments_μB": {"Cr": 3.03}, "list_of_orders": [{"order": "parallel spins", "energy_meV_per_magnetic_atom": 0}, {"order": "spins opposed in none of the Cr–Cr pairs at 4.41 Å, all at 5.57 Å and none at 6.34 Å", "energy_meV_per_magnetic_atom": 0.0}, {"order": "spins opposed in half of the Cr–Cr pairs at 4.41 Å, all at 5.57 Å and none at 6.34 Å", "energy_meV_per_magnetic_atom": 0.9}, {"order": "spins opposed in half of the Cr–Cr pairs at 4.41 Å, all at 5.57 Å and all at 6.34 Å", "energy_meV_per_magnetic_atom": 1.0}, {"order": "spins opposed in all of the Cr–Cr pairs at 4.41 Å, all at 5.57 Å and none at 6.34 Å", "energy_meV_per_magnetic_atom": 1.9}]}, "ground_state": {"method": "r²SCAN+U", "program": "dft", "energy_above_hull_meV_per_atom": 75}, "notes_on_the_results": {"notes": ["By their coarse meshes of k-points, the list's energies can be several meV off.", "Another structure of this formula, one built by analogy with a form of SrCrF₄, in space group I4/mcm, lies 25 meV per atom below the crystal.", "The lowest calculated mixture of competing phases rests on the fitted energy of Cr, with which that metal's compounds are usually off by 0.1 eV for each of its atoms, and seldom by over 0.3. Alloys and other metal-rich compounds of Cr are left out in r²SCAN+U, and one of them might lower the mixture.", "The magnetic order is undecided, since the lowest states are too close to rank with confidence. One of them has opposed spins and no net moment, and the values are for another.", "This is the lowest state found from eight collinear starts. The list's distances and energies, per Cr, are from rougher runs with fewer k-points, on the structure relaxed from parallel spins. With the full k-points, and relaxed only where that promised a gain, the best other state lies within 0.1 meV per Cr of it. The gap depends on the order: in r²SCAN+U and on the same k-points, another state, with opposed spins and no net moment, has a gap that is 0.21 eV wider. In the rougher runs, an opposed order at +1.9 meV per Cr has a gap in r²SCAN+U that is 0.33 eV wider than parallel spins'. The list leaves out further states, from +1.0 up.", "The electrons with a U may settle in several states, and this is the lowest that a search found in this cell."]}}